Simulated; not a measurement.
{"film": "Pt", "face": "Pt(111)", "precursor": "Pt(CH3)2(cod)", "co_reactants": ["O2"], "abbreviations": {"cod": "1,5-cyclooctadiene, C8H12"}, "about": "A calculated cycle of thermal atomic layer deposition (ALD), in growth on one face of the film itself, so it says nothing of nucleation on another material. Its values are calculated, and use a measurement only where they say so. The precursor and the process may never have been tried, and volatility wasn't calculated. * marks an adsorbed species, (g) a gas and (s) a solid. Formulas show which atoms are joined, and no multiple bonds.", "caveat": "In rev-vdW-DF2's tests of this slab with Cl, CO and an adatom, a finer k-mesh than the energies' moved an energy of adsorption by up to 0.02 eV (1.5%), a wider cell (where the site was the same) by 0.03 eV (1.7%), and more held layers by 0.04 eV (2.7%), where the percentages are of those energies' mean size.", "series": ["Thermal ALD on Pt(111) with O2, in which the metal's precursor changes", "Thermal ALD on Pt(111) from Pt(CH3)2(cod), in which the co-reactant changes", "Thermal ALD from Pt(CH3)2(cod) and O2, in which the film or its face changes"], "conditions": "Pt(CH3)2(cod) at 10 Pa for 2 s, then O2 at 100 Pa for 10 s, each followed by 5 s in vacuum.", "method": {"slab": "The slab was cut from the crystal at rev-vdW-DF2's lattice (a = 3.954 Å), and is 6.8 Å thick, with its lowest 50% of atoms held.", "dft": "Plane-wave PAW DFT in our DFT code. Each adsorbed fragment and each step was calculated alone on a slab about 11 to 14 Å wide. Learned potentials proposed poses and paths, and rev-vdW-DF2 gave the structures and the adsorbates' harmonic vibrations. r²SCAN+rVV10, optB88-vdW and RPBE are single points on those. optB88-vdW is close kin to rev-vdW-DF2, so their agreement shows little. RPBE has no dispersion, and can leave a molecule unbound on those structures, which acts as a false barrier to its landing, so its kinetics means little for bulky precursors.", "network": "The steps were listed by rule: the loss of each ligand, the scissions of small fragments, chosen transfers of H and of ligands, and the ways to volatile products. A step outside that list may be faster. A metal complex or silane that any of our cycles doses is taken only in the pose in which it lands, even where a step makes it on the face. Some have a form that is lower by 0.2 to about 2 eV, so such a step can be far too slow. A larger ligand breaks down only by the one or two routes that a rough search with the learned potential PET-MAD found easiest, and takes H in one order. That choice matters: for one Ru precursor, adding other cycles' carbon fragments cut the growth 7 to 600 times, and the precursor's own deposition thousands of times.", "rates": "Harmonic transition-state theory, on the adsorbates' own modes less a saddle's lowest, with those under 50 cm⁻¹ raised to that, and ideal gases with their full entropy. There's no tunnelling, and equivalent paths count once. Diffusion and a molecule's landing in its adsorbed state are assumed to have no barrier. An atom joins or leaves a solid, with no barrier, as a bare adatom. On a flat face a lone one usually lies well above the solid, so the last ligand may leave more easily at a real step or island. A metal atom can also do so with one of the face's O, as at a kink, and in a further run with one halogen. Either can give etching, which may or may not be real. Where DFT's layers of a compound film's own elements, or of Al or Zn, gather into islands, atoms also pass straight between those and the solids, which can speed etching as well as growth, though a step's values are a lone adatom's. Other atoms first have to leave theirs.", "simulation": "Our own mean-field rate equations, with 15 sites a nm² and nothing fitted to measurements, ran from the clean face for up to 100 cycles. Residues can go on building up for thousands, so even a growth that isn't marked as still changing may later fall, or stop. By-products never return, one with a metal, Si or B but no C or H leaves no faster than its vapour pressure in that functional allows (where it isn't also a reactant, and the calculated solids and 100 Pa of O2 can make it up; RPBE's is often many powers of ten above the others', and can give false etching), and the face keeps its structure. In a cycle, residues stay on top and block the face, and a solid that their chemical potentials favour is only noted. The precursor was also run by itself, on the steps that all its cycles on this face share, and once more with its metal's carbides, nitrides, oxides and phosphides free to grow and one atomic layer of the film within reach. Any carbon of its own can also become graphite, with no barrier, in a third such run, and in no other. In those three its own O, and its N except on a nitride, are crowded as its other fragments are. No other solid has a surface of its own, so the model can miss the growth of an oxide that ends a real window. The cycles ended sooner only where they repeated exactly, or were very slow to integrate. Any others are marked as still changing if their deposit varied by over 5% plus 0.005 atoms a nm² in the last 30, unless they swing. A swing's mean can depend on the time steps. Bare foreign adatoms that are under 1e-20 a site name no solid, unless the face also holds islands of them, or bare carbon chains.", "crowding": "A fragment's binding weakens as in DFT's layers of it, or of one with the same two or more atoms other than H, and steeply beyond the densest, which a small cell can make too sharp for a large ligand. Any other, and NH3, is raised by the layer's spreading pressure times its van der Waals footprint, and if it's volatile by at most its binding. Any attraction in DFT's layers is left out, unless single atoms gather into islands. A gas with a calculated vapour pressure counts as volatile above 1e-4 Pa, a sharp switch that can itself start or stop the growth. Only this cycle's own layers lend their curves, so another cycle on this face may crowd the same fragment differently. A molecule that may lie on top of the layer takes almost no room, so one that evaporates slowly can pile up past a layer. A metal complex's saddle is raised as its reactants are, and any other by the mean of its two sides. There are no hydrogen bonds between unlike species, so NH3 and H2O are hindered too much. In 5678 of our rev-vdW-DF2 calculations of a fragment or a saddle in a layer of another, made after this rule was chosen, the mean rise was 0.52 eV, and 0.80 eV by this rule, whose mean error was 0.50 eV (77% of the rises' mean size). 40% of those layers were of O, CO, Cl or F, and 75% on pure metals. A full layer can jam, since a step's products need their whole size in it, which can give a false lack of growth. Growth can be very sensitive to those sizes: making one residue 7% smaller cut one cycle's a hundredfold, and giving fragments that differ only in H their own sizes, in place of one, moved some onsets by over 200 K, in several functionals alike. The model also assumes that H crowds only H, that bare metal atoms crowd only each other, that a co-reactant's own O, N, halogen, Si, B, Al or Zn species crowd only each other (but for O beside a halide or oxide precursor), and that all the rest crowd each other. In DFT's layers those groups do crowd each other. The assumption stands in for a real layer's defects and for reactions on top of it, so the groups' amounts can add up to more than a real face holds. One further run has a single group. Where a layer was calculated in two cells, and its lone fragment binds more strongly in the wider one than in the narrower, that gain is left out, as is any smaller repulsion."}, "checks_against_measurements": ["This model missed our pass mark against published processes (70% of each outcome right, and temperatures within 50 K, better than guessing their median and 75% in order). So did an earlier version, whose cases guided its changes. It ran at its own doses, on flat faces, and is fitted to no case, but wasn't built blind to any. Growth counted, self-limited or not, at any temperature that the paper tried, unless one foreign solid stayed favoured. The figures are rev-vdW-DF2's. Its new cases are too few for a pass. Of 6 processes that grew the metal, it grew it in 3, but all of those are just old cases with one more dose. In 6 that grew an oxide or a nitride, it grew no metal, but nothing else either. For 7 precursors, its temperatures of decomposition were a mean 219 K from the published ones (42% of the absolute temperature; +162 K with its sign), or 120 K (23%; +40 K) if their carbon can become graphite, against 85 K for guessing their median. Many of the published ones are only upper bounds, and one is disputed. On the old cases, which are no test of the changes, it grew the metal in 19 of the 24 that did (RPBE in 4, and rev-vdW-DF2 in 2 if every adsorbate crowds every other), and wrongly in 3 of the 11 that didn't. It was off by 78 K (16%; +58 K) in 18 lowest reported temperatures of growth, against 47 K for guessing, and by 267 K (50%; +255 K) in 8 of decomposition, or 126 K (24%; +37 K) with graphite, against 86 K. Temperatures outside 50 to 650 °C count as those ends, and without graphite 9 of the 15 precursors didn't decompose below 650 °C. Most of the processes that grew the metal burn the ligands of Ru, Rh or Ir, and none confirms the model's growth from a chloride, or of a silicide or an aluminide.", "The model also missed our pass mark on published processes for Co, Cu, Ni, Pt, W and four nitrides, with no silicide or aluminide among them. They were listed beforehand, but the model was then changed after runs on closely related cycles, and a few weren't calculated. In rev-vdW-DF2 it grew the metal in 13 of 15 that did (7 if every adsorbate crowds every other, and 4 in RPBE), though two of those were only a Cu precursor's own decomposition. The count stayed at 13 until more of nitrogen's steps were added, which made it 14, but that came after these results had been seen, so the gain is no test. It grew the metal in just 2 of 12 more that had been set aside as poorer tests. It grew a conducting nitride in 2 of 10 that did, and only from 450 °C. Of 28 that gave an oxide, another nitride or nothing, it wrongly grew the conductor in 11 (4 with that crowding), and nothing in 14. With O₂ or O₃ as the only co-reactant, all 12 processes of Co, Cu, Ni and W really gave oxides, but it gave the metal in 7. It was off by a mean 122 K (23% of the absolute temperature; +89 K with its sign) in 11 lowest reported temperatures of growth, most of all on the nitrides, against 79 K for guessing their median. In 11 temperatures of decomposition, many only bounds and none on Cu or Ni, it was off by 264 K (51%; +264 K), or 135 K (26%; +84 K) with graphite, against 66 K. Those figures count as 650 °C the 2 that didn't grow below that, and the 7 that didn't decompose (1 with graphite).", "Against the tabulated enthalpies of 26 whole reactions of 12 precursors (halides, carbonyls and RuO₄), for each molecule of precursor, the mean absolute error was 1.57 eV (47% of the mean size) in rev-vdW-DF2, 1.59 (47%) in r²SCAN+rVV10, 1.94 (57%) in optB88-vdW and 1.76 (52%) in RPBE. Every one was too far uphill in every method, so the methods' spread doesn't show this error. VASP repeated three of them in all but RPBE, and was a further 0.05 to 0.36 eV uphill (2% to 13% of the error). In rev-vdW-DF2, 93 differences between them of over 0.3 eV (5.1 on average) were 15% off, and 95% had the right sign. So rev-vdW-DF2 missed our pass mark (0.5 eV and 15%). For 3 that burn two precursors' ligands, the mean absolute error was 5.53 eV (8.9% of the mean size) in rev-vdW-DF2, 4.46 (7.1%) in r²SCAN+rVV10, 5.67 (9.1%) in optB88-vdW and 4.88 (7.8%) in RPBE. So rev-vdW-DF2 missed our pass mark (the same).", "Against 15 barriers of small molecules on Ru, Rh, Ir and NiAl, derived from measurements (three are those of functionals that match molecular beams, one of them RPBE), the mean absolute error was 0.41 eV (46% of the mean size) in rev-vdW-DF2, 0.50 (55%) in r²SCAN+rVV10, 0.35 (39%) in optB88-vdW and 0.16 (18%) in RPBE. On average rev-vdW-DF2 put the 7 from the gas 0.56 eV (77%) too low, the 5 splittings on the surface 0.29 eV (31%) too low and the 3 recombinations 0.28 eV (22%) too high. In rev-vdW-DF2, 29 differences between them of over 0.2 eV (0.87 on average) were 58% off, and 86% had the right sign. So rev-vdW-DF2 missed our pass mark (0.2 eV and 25%, with differences under 50% off and 85% right in sign). RPBE met it. Trends between faces are barely tested. No measured case had a halogen, a precursor or a large ligand, or was on Mo or a silicide.", "Against 9 binding energies of H, O and small molecules on Ru, Rh and Ir, derived from measurements, the mean absolute error was 0.33 eV (29% of the mean size) in rev-vdW-DF2, 0.49 (43%) in r²SCAN+rVV10, 0.33 (29%) in optB88-vdW and 0.29 (25%) in RPBE. In rev-vdW-DF2, all of them were too strong. RPBE's error is mostly that of NH₃ and two alkanes, which it binds too weakly or not at all. In rev-vdW-DF2, 7 differences between them of over 0.2 eV (0.61 on average) were 25% off, and 100% had the right sign. So rev-vdW-DF2 missed our pass mark (0.2 eV and 25%, with differences under 50% off and 85% right in sign). Trends between faces are barely tested. No measured case had a halogen, a precursor or a large ligand, or was on Mo or a compound."], "this_network": {"fragments": 104, "steps": {"with a saddle": 178, "with no saddle on their lowest proposed path": 6, "with an estimated top": 3, "left out for want of a value": 1}, "layers": 11, "left_out": ["CH3OH* → CH3* + OH*"]}, "how_steps_are_given": "Each functional's list is the reaction energy and the barrier (electronic, in eV), and log10 of the rate constant per second at 200, 300 and 400 °C. All are for the bare face, and count from reactants that lie apart, so crowding changes them. A rate is the constant times each reactant's coverage, and a landing's is for one site at its dose's pressure. The bonds and the prefactor are rev-vdW-DF2's, and the prefactor goes with the electronic barrier at 300 °C. The lists of fastest steps rank only scissions, chosen transfers and desorption, and not additions or most other reverse steps, which may be faster.", "cycle": {"simulation": "rev-vdW-DF2's at 325 °C", "outcome": "self-limited growth", "its last cycle's balance for each Pt atom, to two figures, without traces but with side reactions, which an endless supply of gas can make huge": "Pt(CH3)2(cod)(g) + 10 O2(g) → Pt(s) + 7.3 CO2(g) + 0.14 C2H2(g) + 2.1 CO(g) + 5 H2(g) + 3.5 H2O(g)", "route": "One closed route along that cycle's net flows, for one unit of Pt. Others run beside it, so its net reaction needn't be the balance.", "net": {"reaction": "Pt(CH3)2(cod)(g) + 45/4 O2(g) → Pt(s) + 10 CO2(g) + 13/2 H2(g) + 5/2 H2O(g)", "electronic energy, and free energy at 200, 300 and 400 °C with each gas at 1 bar, in eV": {"rev-vdW-DF2": [-44.65, -49.39, -50.19, -51.01], "r²SCAN+rVV10": [-43.68, -48.42, -49.21, -50.03], "optB88-vdW": [-44.81, -49.55, -50.34, -51.16], "RPBE": [-44.18, -48.91, -49.71, -50.53]}, "agreement": "The functionals agree on the sign at 300 °C, where they differ by up to 1.13 eV, or 2% of its mean size.", "by_other_methods": {"about": "Enthalpy at 298 K, partly from measurement. The gases and the solid's free atoms are in each method, in Gaussians, with rev-vdW-DF2's vibrations. The atoms condense by their elements' measured enthalpies of sublimation (CRC Handbook, 2000), and a compound forms from its elements in rev-vdW-DF2. It has no spin–orbit coupling, whose lowering of a heavy atom would put deposition further downhill. No rate or simulation uses it. Against the tabulated enthalpies of 12 reductions of gaseous halides and oxides by H₂, the mean absolute error was 0.46 eV (20% of the mean size) in ωB97M-V, 0.55 (23%) in ωB97M(2) and 0.35 (15%) in CCSD(T). So ωB97M-V missed our pass mark (0.5 eV and 15%). On the 26 reactions by which the slabs' methods were checked, the mean absolute error was 0.72 eV (21% of the mean size) in ωB97M-V, 0.85 (25%) in ωB97M(2) and 0.32 (9.4%) in CCSD(T). On the 3 that burn ligands, the mean absolute error was 1.68 eV (2.7% of the mean size) in ωB97M-V, 1.68 (2.7%) in ωB97M(2) and 0.32 (2.1%) in CCSD(T) (on the 1 that gave a value). No scored case had Rh or Ir.", "enthalpy_at_25_°C_eV": {"CCSD(T)": -48.05, "ωB97M-V": -47.44, "ωB97M(2)": -47.32}}}, "doses": [{"dose": "Pt(CH3)2(cod)", "sum": "Pt(CH3)2(cod)(g) → Pt(s) + CCHCHCCCHCHC* + 1/2 CCHCHC* + 13/2 H2(g)", "steps": [{"step": "Pt(CH3)2(cod)(g) → Pt(CH3)2(cod)*", "rev-vdW-DF2": [-2.1, 0.0, 3.6, 3.6, 3.6], "r²SCAN+rVV10": [-2.68, 0.0, 3.6, 3.6, 3.6], "optB88-vdW": [-2.19, 0.0, 3.6, 3.6, 3.6], "RPBE": [0.37, 0.37, -6.4, -5.6, -5.0]}, {"step": "Pt(CH3)2(cod)* → Pt(CH3)(cod)* + CH3*, with no saddle by assumption", "note": "Many starts of Pt(CH3)2(cod)* fell apart as they relaxed on the learned potential PET-MAD, so the simulation lets it split and rejoin with no saddle, beside any path that has one. DFT didn't test that.", "reaction_energy_eV": {"rev-vdW-DF2": -0.61, "r²SCAN+rVV10": -0.64, "optB88-vdW": -0.59, "RPBE": -0.8}}, {"step": "Pt(CH3)(cod)* → Pt(cod)* + CH3*", "rev-vdW-DF2": [-0.84, 0.45, 9.0, 9.8, 10.3], "r²SCAN+rVV10": [-0.84, 0.5, 8.4, 9.3, 9.9], "optB88-vdW": [-0.84, 0.5, 8.4, 9.3, 9.9], "RPBE": [-1.31, 0.34, 10.1, 10.7, 11.1], "bonds_at_the_saddle": "Pt–C 2.28 Å", "log10_prefactor": 13.7}, {"step": "Pt(cod)* → Pt(cyclo[CH2CH2CHCHCH2CHCHCH])* + H*", "rev-vdW-DF2": [0.28, 1.15, 2.6, 4.4, 5.7], "r²SCAN+rVV10": [0.07, 1.18, 2.3, 4.1, 5.5], "optB88-vdW": [0.41, 1.16, 2.5, 4.3, 5.6], "RPBE": [0.87, 1.4, -0.1, 2.2, 3.8], "bonds_at_the_saddle": "C–H 1.60 Å", "log10_prefactor": 14.6}, {"step": "Pt(cyclo[CH2CH2CHCHCH2CHCHCH])* → Pt* + cyclo[CH2CH2CHCHCH2CHCHCH]*", "note": "Its top is the highest of several saddles.", "rev-vdW-DF2": [0.52, 1.34, -1.3, 1.2, 2.9], "r²SCAN+rVV10": [0.38, 1.27, -0.6, 1.7, 3.4], "optB88-vdW": [0.56, 1.37, -1.6, 0.9, 2.7], "RPBE": [0.91, 1.77, -5.9, -2.6, -0.3], "bonds_at_the_saddle": "Pt–C 2.69 Å", "log10_prefactor": 12.9}, {"step": "cyclo[CH2CH2CHCHCH2CHCHCH]* → cyclo[CCHCH2CH2CHCHCH2CH]* + H*", "rev-vdW-DF2": [0.06, 0.66, 7.5, 8.5, 9.2], "r²SCAN+rVV10": [-0.06, 0.6, 8.1, 9.0, 9.7], "optB88-vdW": [0.18, 0.77, 6.2, 7.5, 8.4], "RPBE": [0.16, 0.76, 6.4, 7.6, 8.5], "bonds_at_the_saddle": "C–H 1.58 Å", "log10_prefactor": 14.3}, {"step": "cyclo[CCHCH2CH2CHCHCH2CH]* → cyclo[CCH2CH2CHCCHCH2CH]* + H*", "rev-vdW-DF2": [-0.28, 0.48, 9.1, 9.7, 10.2], "r²SCAN+rVV10": [-0.33, 0.47, 9.2, 9.8, 10.2], "optB88-vdW": [-0.15, 0.62, 7.6, 8.5, 9.1], "RPBE": [-0.09, 0.68, 7.0, 8.0, 8.7], "bonds_at_the_saddle": "C–H 1.50 Å", "log10_prefactor": 13.9}, {"step": "cyclo[CCH2CH2CHCCHCH2CH]* → cyclo[CCHCH2CHCCHCH2CH]* + H*", "rev-vdW-DF2": [-0.07, 0.78, 6.0, 7.3, 8.2], "r²SCAN+rVV10": [-0.17, 0.75, 6.4, 7.6, 8.4], "optB88-vdW": [0.05, 0.9, 4.7, 6.2, 7.3], "RPBE": [0.09, 0.93, 4.4, 5.9, 7.0], "bonds_at_the_saddle": "C–H 1.58 Å", "log10_prefactor": 14.1}, {"step": "cyclo[CCHCH2CHCCHCH2CH]* → cyclo[CCCH2CHCCHCH2CH]* + H*", "rev-vdW-DF2": [0.21, 1.02, 3.6, 5.4, 6.6], "r²SCAN+rVV10": [0.05, 0.94, 4.4, 6.0, 7.1], "optB88-vdW": [0.33, 1.13, 2.4, 4.4, 5.7], "RPBE": [0.33, 1.14, 2.4, 4.3, 5.7], "bonds_at_the_saddle": "C–H 1.51 Å", "log10_prefactor": 14.3}, {"step": "cyclo[CCCH2CHCCHCH2CH]* → cyclo[CCCHCH2CHCCHCH]* + H*", "rev-vdW-DF2": [0.11, 1.05, 3.8, 5.5, 6.7], "r²SCAN+rVV10": [0.0, 1.1, 3.3, 5.0, 6.3], "optB88-vdW": [0.21, 1.07, 3.5, 5.3, 6.5], "RPBE": [0.23, 1.1, 3.2, 5.0, 6.3], "bonds_at_the_saddle": "C–H 1.35 Å", "log10_prefactor": 14.7}, {"step": "cyclo[CCCHCH2CHCCHCH]* → CCHCH2CHCCHCHC*", "rev-vdW-DF2": [-0.67, 1.03, 2.8, 4.7, 6.0], "r²SCAN+rVV10": [-0.81, 1.03, 2.8, 4.7, 6.0], "optB88-vdW": [-0.71, 0.99, 3.2, 5.0, 6.3], "RPBE": [-0.81, 0.97, 3.5, 5.2, 6.5], "bonds_at_the_saddle": "C–C 1.98 Å", "log10_prefactor": 13.7}, {"step": "CCHCH2CHCCHCHC* → CCHCHCHCCHCHC* + H*", "rev-vdW-DF2": [0.18, 1.07, 3.5, 5.3, 6.5], "r²SCAN+rVV10": [0.1, 1.13, 2.9, 4.7, 6.0], "optB88-vdW": [0.25, 1.11, 3.1, 4.9, 6.2], "RPBE": [0.31, 1.17, 2.5, 4.4, 5.7], "bonds_at_the_saddle": "C–H 1.52 Å", "log10_prefactor": 14.7}, {"step": "CCHCHCHCCHCHC* → CCHCHCCCHCHC* + H*", "rev-vdW-DF2": [0.01, 0.72, 7.1, 8.2, 9.0], "r²SCAN+rVV10": [0.04, 0.85, 5.7, 7.0, 8.0], "optB88-vdW": [-0.03, 0.68, 7.5, 8.6, 9.3], "RPBE": [-0.25, 0.49, 9.5, 10.2, 10.7], "bonds_at_the_saddle": "C–H 1.50 Å", "log10_prefactor": 14.5}, {"step": "CH3* → CH2* + H*", "times": "2", "rev-vdW-DF2": [0.09, 0.7, 5.6, 6.7, 7.5], "r²SCAN+rVV10": [-0.02, 0.63, 6.4, 7.3, 8.0], "optB88-vdW": [0.22, 0.83, 4.2, 5.6, 6.5], "RPBE": [0.28, 0.88, 3.7, 5.2, 6.2], "bonds_at_the_saddle": "C–H 1.54 Å", "log10_prefactor": 12.9}, {"step": "CH2* → CH* + H*", "times": "2", "rev-vdW-DF2": [-0.62, 0.18, 12.1, 12.3, 12.4], "r²SCAN+rVV10": [-0.77, 0.08, 13.0, 13.1, 13.1], "optB88-vdW": [-0.5, 0.28, 11.0, 11.3, 11.6], "RPBE": [-0.52, 0.27, 11.2, 11.5, 11.7], "bonds_at_the_saddle": "C–H 1.35 Å", "log10_prefactor": 13.9}, {"step": "CH* → C* + H*", "times": "1/2", "rev-vdW-DF2": [0.46, 1.2, 1.6, 3.6, 5.1], "r²SCAN+rVV10": [0.29, 1.1, 2.6, 4.5, 5.8], "optB88-vdW": [0.55, 1.3, 0.5, 2.8, 4.4], "RPBE": [0.61, 1.36, -0.1, 2.2, 3.9], "bonds_at_the_saddle": "C–H 1.54 Å", "log10_prefactor": 14.2}, {"step": "2 CH* → C2H2*", "times": "1/2", "note": "Its lowest proposed path had no saddle. Any further barrier is the height of a pose on that path over the lowest one.", "rev-vdW-DF2": [0.65, 1.58, -3.9, -0.9, 1.2], "r²SCAN+rVV10": [0.79, 1.68, -5.0, -1.8, 0.4], "optB88-vdW": [0.61, 1.58, -3.9, -0.9, 1.2], "RPBE": [0.66, 1.61, -4.2, -1.2, 0.9], "log10_prefactor": 13.0}, {"step": "C2H2* + C* → CHCHC*", "times": "1/2", "rev-vdW-DF2": [0.11, 1.41, -1.6, 1.0, 2.8], "r²SCAN+rVV10": [0.22, 1.59, -3.5, -0.6, 1.5], "optB88-vdW": [0.08, 1.36, -1.1, 1.4, 3.2], "RPBE": [0.05, 1.35, -0.9, 1.5, 3.3], "bonds_at_the_saddle": "C–C 2.11 Å", "log10_prefactor": 13.4}, {"step": "CHCHC* + CH* → CHCHCHC*", "times": "1/2", "rev-vdW-DF2": [0.14, 1.3, -0.8, 1.6, 3.3], "r²SCAN+rVV10": [0.37, 1.46, -2.4, 0.3, 2.2], "optB88-vdW": [-0.01, 1.34, -1.1, 1.3, 3.1], "RPBE": [-0.04, 1.37, -1.4, 1.1, 2.9], "bonds_at_the_saddle": "C–C 2.03 Å", "log10_prefactor": 13.1}, {"step": "CHCHCHC* → CCHCHC* + H*", "times": "1/2", "rev-vdW-DF2": [-0.17, 0.46, 9.1, 9.7, 10.2], "r²SCAN+rVV10": [-0.39, 0.29, 10.9, 11.2, 11.5], "optB88-vdW": [0.06, 0.71, 6.5, 7.6, 8.4], "RPBE": [0.11, 0.77, 5.8, 7.1, 7.9], "bonds_at_the_saddle": "C–H 1.51 Å", "log10_prefactor": 13.8}, {"step": "2 H* → H2*, with no saddle by assumption", "times": "13/2", "note": "Many starts of H2* fell apart as they relaxed on the learned potential PET-MAD, so the simulation lets it split and rejoin with no saddle, beside any path that has one. DFT didn't test that.", "reaction_energy_eV": {"rev-vdW-DF2": 0.86, "r²SCAN+rVV10": 1.13, "optB88-vdW": 0.69, "RPBE": 0.65}}, {"step": "H2* → H2(g)", "times": "13/2", "rev-vdW-DF2": [0.06, 0.06, 11.6, 11.6, 11.5], "r²SCAN+rVV10": [0.08, 0.08, 11.4, 11.4, 11.3], "optB88-vdW": [0.07, 0.07, 11.5, 11.5, 11.4], "RPBE": [-0.04, 0.0, 12.7, 12.4, 12.3], "log10_prefactor": 12.1}, {"step": "Pt* → Pt(s)", "reaction_energy_eV": {"rev-vdW-DF2": -1.16, "r²SCAN+rVV10": -1.13, "optB88-vdW": -1.11, "RPBE": -1.03}}]}, {"dose": "O2", "sum": "CCHCHCCCHCHC* + 1/2 CCHCHC* + 45/4 O2(g) → 10 CO2(g) + 5/2 H2O(g)", "steps": [{"step": "O2(g) → O2*", "times": "45/4", "rev-vdW-DF2": [-0.86, 0.0, 5.2, 5.1, 5.1], "r²SCAN+rVV10": [-0.94, 0.0, 5.2, 5.1, 5.1], "optB88-vdW": [-0.85, 0.0, 5.2, 5.1, 5.1], "RPBE": [-0.02, 0.0, 1.0, 1.2, 1.3]}, {"step": "O2* → 2 O*", "times": "45/4", "rev-vdW-DF2": [-1.83, 0.33, 9.8, 10.4, 10.8], "r²SCAN+rVV10": [-2.08, 0.36, 9.6, 10.2, 10.7], "optB88-vdW": [-1.83, 0.32, 9.9, 10.5, 10.9], "RPBE": [-1.62, 0.35, 9.6, 10.3, 10.7], "bonds_at_the_saddle": "O–O 2.05 Å", "log10_prefactor": 13.4}, {"step": "CCHCHCCCHCHC* + O* → CCHCHC(O)CCHCHC*", "rev-vdW-DF2": [-0.35, 1.03, 2.2, 4.1, 5.4], "r²SCAN+rVV10": [-0.36, 1.21, 0.2, 2.4, 4.0], "optB88-vdW": [-0.18, 1.03, 2.1, 4.0, 5.3], "RPBE": [-0.23, 1.09, 1.5, 3.5, 4.9], "bonds_at_the_saddle": "C–O 2.02 Å", "log10_prefactor": 13.1}, {"step": "CCHCHC(O)CCHCHC* → CCHCHCO* + CCHCHC*", "rev-vdW-DF2": [-0.47, 0.88, 4.1, 5.7, 6.8], "r²SCAN+rVV10": [-0.54, 0.86, 4.4, 5.9, 7.0], "optB88-vdW": [-0.56, 0.94, 3.5, 5.2, 6.4], "RPBE": [-0.71, 0.96, 3.3, 5.1, 6.3], "bonds_at_the_saddle": "C–C 1.97 Å", "log10_prefactor": 13.5}, {"step": "CCHCHCO* → CHCHC* + CO*", "times": "5/2", "rev-vdW-DF2": [-0.48, 0.82, 4.9, 6.4, 7.4], "r²SCAN+rVV10": [-0.74, 0.72, 6.0, 7.2, 8.1], "optB88-vdW": [-0.28, 0.94, 3.6, 5.3, 6.4], "RPBE": [-0.19, 1.04, 2.6, 4.4, 5.7], "bonds_at_the_saddle": "C–C 2.10 Å", "log10_prefactor": 13.6}, {"step": "CCHCHC* + O* → CCHCHCO*", "times": "3/2", "rev-vdW-DF2": [-0.78, 1.65, -3.8, -0.8, 1.4], "r²SCAN+rVV10": [-0.42, 2.03, -7.9, -4.1, -1.5], "optB88-vdW": [-1.03, 1.51, -2.3, 0.4, 2.4], "RPBE": [-1.4, 1.39, -1.1, 1.5, 3.3], "bonds_at_the_saddle": "C–O 1.97 Å", "log10_prefactor": 13.7}, {"step": "CHCHC* + O* → CCHCHO*", "times": "5/2", "rev-vdW-DF2": [-0.84, 1.17, 0.9, 3.1, 4.6], "r²SCAN+rVV10": [-0.65, 1.36, -1.1, 1.4, 3.1], "optB88-vdW": [-0.93, 1.13, 1.3, 3.4, 4.8], "RPBE": [-1.1, 1.12, 1.4, 3.5, 4.9], "bonds_at_the_saddle": "C–O 2.51 Å", "log10_prefactor": 13.3}, {"step": "CCHCHO* → CCHCO* + H*", "times": "5/2", "rev-vdW-DF2": [-0.35, 0.56, 8.8, 9.7, 10.3], "r²SCAN+rVV10": [-0.41, 0.59, 8.6, 9.4, 10.1], "optB88-vdW": [-0.26, 0.64, 8.0, 9.0, 9.7], "RPBE": [-0.38, 0.51, 9.4, 10.2, 10.7], "bonds_at_the_saddle": "C–H 1.50 Å", "log10_prefactor": 14.6}, {"step": "CCHCO* → CHC* + CO*", "times": "5/2", "rev-vdW-DF2": [0.0, 0.87, 5.2, 6.7, 7.8], "r²SCAN+rVV10": [-0.14, 0.86, 5.3, 6.8, 7.9], "optB88-vdW": [0.07, 0.85, 5.3, 6.9, 7.9], "RPBE": [0.09, 0.89, 5.0, 6.6, 7.7], "bonds_at_the_saddle": "C–C 2.21 Å", "log10_prefactor": 14.4}, {"step": "CHC* + O* → CHCO*", "times": "5/2", "rev-vdW-DF2": [-1.59, 1.23, -0.4, 1.9, 3.5], "r²SCAN+rVV10": [-1.31, 1.42, -2.4, 0.3, 2.1], "optB88-vdW": [-1.7, 1.2, -0.1, 2.2, 3.8], "RPBE": [-2.02, 1.18, 0.2, 2.4, 3.9], "bonds_at_the_saddle": "C–O 2.05 Å", "log10_prefactor": 12.8}, {"step": "CHCO* → CO* + CH*", "times": "5/2", "rev-vdW-DF2": [-1.0, 0.75, 6.0, 7.4, 8.3], "r²SCAN+rVV10": [-1.16, 0.69, 6.7, 7.9, 8.8], "optB88-vdW": [-0.95, 0.79, 5.6, 7.0, 8.0], "RPBE": [-0.95, 0.76, 5.9, 7.3, 8.2], "bonds_at_the_saddle": "C–C 1.87 Å", "log10_prefactor": 13.9}, {"step": "CH* → C* + H*", "times": "5/2", "values": "as above"}, {"step": "CO* + O* → CO2*", "times": "10", "rev-vdW-DF2": [-0.09, 1.02, 2.1, 4.0, 5.4], "r²SCAN+rVV10": [0.17, 1.14, 0.8, 3.0, 4.5], "optB88-vdW": [-0.21, 0.98, 2.5, 4.4, 5.7], "RPBE": [-0.72, 0.95, 2.9, 4.7, 6.0], "bonds_at_the_saddle": "O–C 1.96 Å", "log10_prefactor": 13.0}, {"step": "CO2* → CO2(g)", "times": "10", "rev-vdW-DF2": [0.17, 0.17, 12.3, 12.5, 12.6], "r²SCAN+rVV10": [0.26, 0.26, 11.4, 11.7, 11.9], "optB88-vdW": [0.23, 0.23, 11.7, 12.0, 12.2], "RPBE": [-0.1, 0.0, 13.0, 13.1, 13.1], "log10_prefactor": 14.0}, {"step": "H* + O* → OH*", "times": "15/2", "rev-vdW-DF2": [0.03, 1.01, 2.4, 4.3, 5.7], "r²SCAN+rVV10": [0.15, 1.2, 0.3, 2.6, 4.2], "optB88-vdW": [-0.04, 0.97, 2.8, 4.7, 6.0], "RPBE": [-0.11, 0.94, 3.2, 5.0, 6.2], "bonds_at_the_saddle": "O–H 1.64 Å", "log10_prefactor": 13.2}, {"step": "OH* + C* → COH*", "times": "5/2", "rev-vdW-DF2": [-1.29, 0.71, 5.7, 7.0, 7.9], "r²SCAN+rVV10": [-1.1, 0.84, 4.3, 5.8, 6.9], "optB88-vdW": [-1.31, 0.71, 5.7, 7.0, 8.0], "RPBE": [-1.55, 0.61, 6.8, 7.9, 8.7], "bonds_at_the_saddle": "C–O 2.21 Å", "log10_prefactor": 13.3}, {"step": "COH* → CO* + H*", "times": "5/2", "rev-vdW-DF2": [-0.48, 0.95, 4.2, 5.7, 6.8], "r²SCAN+rVV10": [-0.52, 1.0, 3.7, 5.3, 6.4], "optB88-vdW": [-0.47, 0.98, 3.9, 5.5, 6.6], "RPBE": [-0.48, 1.01, 3.6, 5.2, 6.4], "bonds_at_the_saddle": "O–H 1.31 Å", "log10_prefactor": 14.1}, {"step": "2 OH* → H2O* + O*", "times": "5/2", "rev-vdW-DF2": [-0.62, 0.0, 13.0, 13.1, 13.1], "r²SCAN+rVV10": [-0.6, 0.0, 13.0, 13.1, 13.1], "optB88-vdW": [-0.62, 0.0, 13.0, 13.1, 13.1], "RPBE": [-0.71, 0.0, 13.0, 13.1, 13.1], "bonds_at_the_saddle": "O–H 1.18 Å, H–O 1.24 Å", "log10_prefactor": 13.1}, {"step": "H2O* → H2O(g)", "times": "5/2", "rev-vdW-DF2": [0.4, 0.4, 11.0, 11.5, 11.9], "r²SCAN+rVV10": [0.54, 0.54, 9.5, 10.3, 10.8], "optB88-vdW": [0.41, 0.41, 10.9, 11.5, 11.8], "RPBE": [-0.01, 0.0, 13.0, 13.1, 13.1], "log10_prefactor": 15.1}]}]}, "competing_reactions": {"fastest_steps_of_each_reactant_and_ligand": {"Pt(CH3)2(cod)*": [{"step": "Pt(CH3)2(cod)* → Pt(CH3)(cod)* + CH3*, with no saddle by assumption", "values": "as above"}, {"step": "Pt(CH3)2(cod)* → Pt(CH3)2* + cod*", "note": "Its lowest proposed path only rose, with no saddle, so the barrier is a lower bound for that path.", "rev-vdW-DF2": [-0.49, 0.33, 10.9, 11.5, 11.9], "r²SCAN+rVV10": [-0.6, 0.36, 10.5, 11.2, 11.7], "optB88-vdW": [-0.43, 0.24, 11.9, 12.3, 12.6], "RPBE": [-0.66, 0.02, 13.0, 13.1, 13.1], "log10_prefactor": 14.4}, {"step": "Pt(CH3)2(cod)* → Pt(cyclo[CH2CH2CHCHCH2CHCHCH])(CH3)2* + H*", "rev-vdW-DF2": [-0.47, 0.51, 9.6, 10.4, 11.0], "r²SCAN+rVV10": [-0.65, 0.5, 9.6, 10.4, 11.0], "optB88-vdW": [-0.33, 0.49, 9.8, 10.6, 11.1], "RPBE": [-0.28, 0.45, 10.2, 10.9, 11.4], "bonds_at_the_saddle": "C–H 2.58 Å", "log10_prefactor": 14.9}, {"step": "Pt(CH3)2(cod)* → Pt(CH3)2(cod)(g)", "rev-vdW-DF2": [2.1, 2.1, -3.2, 0.6, 3.3], "r²SCAN+rVV10": [2.68, 2.68, -9.4, -4.5, -1.1], "optB88-vdW": [2.19, 2.19, -4.1, -0.2, 2.6], "RPBE": [-0.37, 0.0, 13.0, 13.1, 13.1], "log10_prefactor": 19.1}], "O2*": [{"step": "O2* → 2 O*", "values": "as above"}, {"step": "O2* → O2(g)", "rev-vdW-DF2": [0.86, 0.86, 8.1, 9.6, 10.6], "r²SCAN+rVV10": [0.94, 0.94, 7.3, 8.9, 10.1], "optB88-vdW": [0.85, 0.85, 8.3, 9.8, 10.8], "RPBE": [0.02, 0.02, 13.0, 13.1, 13.1], "log10_prefactor": 17.2}], "CH3*": [{"step": "CH3* → CH2* + H*", "values": "as above"}, {"step": "CH3* + O* → CH2* + OH*", "rev-vdW-DF2": [0.12, 1.46, -2.0, 0.5, 2.2], "r²SCAN+rVV10": [0.13, 1.6, -3.4, -0.7, 1.2], "optB88-vdW": [0.19, 1.54, -2.8, -0.2, 1.6], "RPBE": [0.17, 1.55, -2.8, -0.2, 1.6], "bonds_at_the_saddle": "C–H 1.36 Å, H–O 1.22 Å", "log10_prefactor": 13.3}, {"step": "CH3* → CH3(g)", "rev-vdW-DF2": [2.28, 2.28, -7.2, -3.2, -0.5], "r²SCAN+rVV10": [2.24, 2.24, -6.8, -2.9, -0.2], "optB88-vdW": [2.25, 2.25, -6.9, -3.0, -0.3], "RPBE": [1.75, 1.75, -1.6, 1.4, 3.5], "log10_prefactor": 16.8}], "cod*": [{"step": "cod* → cyclo[CH2CH2CHCHCH2CHCHCH]* + H*", "rev-vdW-DF2": [-0.33, 0.67, 7.5, 8.5, 9.3], "r²SCAN+rVV10": [-0.48, 0.72, 7.1, 8.1, 8.9], "optB88-vdW": [-0.2, 0.68, 7.5, 8.5, 9.2], "RPBE": [-0.11, 0.73, 6.9, 8.1, 8.8], "bonds_at_the_saddle": "C–H 1.53 Å", "log10_prefactor": 14.4}, {"step": "cod* + O* → cyclo[CH2CH2CHCHCH2CHCHCH]* + OH*", "rev-vdW-DF2": [-0.3, 0.98, 3.7, 5.3, 6.5], "r²SCAN+rVV10": [-0.34, 1.02, 3.3, 5.0, 6.2], "optB88-vdW": [-0.24, 0.99, 3.6, 5.2, 6.4], "RPBE": [-0.22, 1.06, 2.8, 4.6, 5.9], "bonds_at_the_saddle": "C–H 1.32 Å, H–O 1.25 Å", "log10_prefactor": 13.9}, {"step": "cod* → cod(g)", "rev-vdW-DF2": [2.21, 2.21, -3.9, 0.2, 3.0], "r²SCAN+rVV10": [2.73, 2.73, -9.4, -4.4, -0.9], "optB88-vdW": [2.14, 2.14, -3.2, 0.8, 3.5], "RPBE": [0.17, 0.17, 13.0, 13.1, 13.1], "log10_prefactor": 19.6}]}, "the_precursor_alone": {"about": "One dose and purge of the precursor on the clean face at 400 °C, in rev-vdW-DF2's simulation.", "gases_given_off_less_taken_up_per_nm2": {"H2(g)": 14, "Pt(CH3)2(cod)(g)": -2.4, "C2H2(g)": 0.18, "cod(g)": 0.14, "CH4(g)": 0.11}, "left_on_each_nm2": {"CCHCHCHCCHCHC*": 2.3, "CCHCHC*": 0.59, "CCHCHCHC*": 0.21, "CHCCHCHC*": 0.19}, "one_of_its_routes": "Pt(CH3)2(cod)(g) → Pt(s) + CCHCHCHCCHCHC* + 1/2 CCHCHC* + 6 H2(g)", "steps": [{"step": "Pt(CH3)2(cod)(g) → Pt(CH3)2(cod)*", "values": "as above"}, {"step": "Pt(CH3)2(cod)* → Pt(CH3)(cod)* + CH3*, with no saddle by assumption", "values": "as above"}, {"step": "Pt(CH3)(cod)* → Pt(cod)* + CH3*", "values": "as above"}, {"step": "Pt(cod)* → Pt(cyclo[CH2CH2CHCHCH2CHCHCH])* + H*", "values": "as above"}, {"step": "Pt(cyclo[CH2CH2CHCHCH2CHCHCH])* → Pt* + cyclo[CH2CH2CHCHCH2CHCHCH]*", "values": "as above"}, {"step": "cyclo[CH2CH2CHCHCH2CHCHCH]* → cyclo[CCHCH2CH2CHCHCH2CH]* + H*", "values": "as above"}, {"step": "cyclo[CCHCH2CH2CHCHCH2CH]* → cyclo[CCH2CH2CHCCHCH2CH]* + H*", "values": "as above"}, {"step": "cyclo[CCH2CH2CHCCHCH2CH]* → cyclo[CCHCH2CHCCHCH2CH]* + H*", "values": "as above"}, {"step": "cyclo[CCHCH2CHCCHCH2CH]* → cyclo[CCCH2CHCCHCH2CH]* + H*", "values": "as above"}, {"step": "cyclo[CCCH2CHCCHCH2CH]* → cyclo[CCCHCH2CHCCHCH]* + H*", "values": "as above"}, {"step": "cyclo[CCCHCH2CHCCHCH]* → CCHCH2CHCCHCHC*", "values": "as above"}, {"step": "CCHCH2CHCCHCHC* → CCHCHCHCCHCHC* + H*", "values": "as above"}, {"step": "CH3* → CH2* + H*", "times": "2", "values": "as above"}, {"step": "CH2* → CH* + H*", "times": "2", "values": "as above"}, {"step": "CH* → C* + H*", "values": "as above"}, {"step": "2 CH* → C2H2*", "times": "1/2", "values": "as above"}, {"step": "C2H2* + C* → CHCHC*", "times": "1/2", "values": "as above"}, {"step": "CHCHC* + C* → CCHCHC*", "times": "1/2", "rev-vdW-DF2": [-0.48, 1.35, -1.1, 1.4, 3.2], "r²SCAN+rVV10": [-0.31, 1.56, -3.3, -0.5, 1.5], "optB88-vdW": [-0.5, 1.33, -0.9, 1.5, 3.3], "RPBE": [-0.54, 1.31, -0.7, 1.7, 3.4], "bonds_at_the_saddle": "C–C 2.19 Å", "log10_prefactor": 13.3}, {"step": "2 H* → H2*, with no saddle by assumption", "times": "6", "values": "as above"}, {"step": "H2* → H2(g)", "times": "6", "values": "as above"}, {"step": "Pt* → Pt(s)", "values": "as above"}]}, "by_thermodynamics": {"about": "Each reactant's most favourable overall reaction by itself or with the film, whatever its rate, among the calculated solids and this network's gases, by rev-vdW-DF2's free energy at 300 °C.", "Pt(CH3)2(cod)": {"reaction": "Pt(CH3)2(cod)(g) → Pt(s) + 11/2 C(s) + 9/2 CH4(g)", "electronic energy, and free energy at 200, 300 and 400 °C with each gas at 1 bar, in eV": {"rev-vdW-DF2": [-4.5, -6.96, -7.41, -7.86], "r²SCAN+rVV10": [-4.66, -7.12, -7.57, -8.02], "optB88-vdW": [-4.57, -7.03, -7.49, -7.93], "RPBE": [-4.2, -6.66, -7.12, -7.56]}, "agreement": "The functionals agree on the sign at 300 °C, where they differ by up to 0.45 eV, or 6% of its mean size."}, "O2": {"reaction": "3/2 Pt(s) + O2(g) → 1/2 Pt3O4(s)", "electronic energy, and free energy at 200, 300 and 400 °C with each gas at 1 bar, in eV": {"rev-vdW-DF2": [-1.89, -0.94, -0.76, -0.57], "r²SCAN+rVV10": [-2.03, -1.09, -0.9, -0.72], "optB88-vdW": [-2.13, -1.19, -1.0, -0.82], "RPBE": [-1.02, -0.08, 0.11, 0.29]}, "agreement": "The functionals disagree on the sign at 300 °C, where they differ by up to 1.11 eV, or 160% of its mean size."}}, "decomposition_in_the_gas": {"method": "Single points in Gaussian bases in our DFT code, on PBE0-D3(BJ) structures, for the single steps that a search with the learned potential OrbMol-v2 found likeliest. Saddles have transition-state theory's rates, and bonds that break without one a ceiling, from rejoining at every collision. The rates are for 10 Pa of the vapour in 100 Pa of N2, and are forward ones alone, so less is lost where the products rejoin. Surfaces, chains and routes of several steps aren't counted, and can be far faster. Against 5 measured rates of silanes' and aluminium alkyls' eliminations at high pressure, the rates were off by a mean factor of 18.1 in ωB97M-V, 19.8 in PBE0-D3(BJ) and 86.0 in r²SCAN-D4. As free-energy barriers, in ωB97M-V, 8 differences between them of over 0.2 eV (0.68 on average) were 29% off, and 100% had the right sign. So ωB97M-V missed our pass mark (tenfold, with differences under 50% off and 85% right in sign). No transition metal's rate was checked, nor the slowing at low pressure. These rates aren't in the simulation.", "Pt(CH3)2(cod)": {"fastest_at_400_°C": "Pt(CH3)2(cod) → Pt(CH3)2 + cod", "doubts": ["The total lacks Pt(CH3)2(cod) → Pt(cod) + C2H6, which has no rate but may be faster.", "A cyclic diene can pass its hydrogens to the metal and on to another ligand, or lose them as H2, in several steps, which the total lacks."], "log10 of a ceiling on the calculated channels' forward rate per second at 200, 300 and 400 °C": {"ωB97M-V": [-5.3, -0.9, 2.2], "PBE0-D3(BJ)": [-5.6, -1.1, 2.0], "r²SCAN-D4": [-6.0, -1.4, 1.7], "ωB97M(2)": [-8.2, -3.2, 0.2], "CCSD(T)": [-5.4, -0.9, 2.2]}}, "O2": {"fastest_at_400_°C": "O2 → 2 O", "log10 of a ceiling on the calculated channels' forward rate per second at 200, 300 and 400 °C": {"ωB97M-V": [-48.3, -38.7, -32.0], "PBE0-D3(BJ)": [-49.1, -39.4, -32.5], "r²SCAN-D4": [-51.4, -41.2, -34.1], "ωB97M(2)": [-47.9, -38.4, -31.7], "CCSD(T)": [-45.8, -36.6, -30.2]}}}}, "simulated_growth": {"about": "Simulated every 25 °C. Growth is the metal's atoms a nm² in the last cycle, and counts from 0.15. It's unlimited, as in chemical vapour deposition, if it's over 30 or if a dose of the precursor by itself still deposits over a quarter as much after 200 to 1,900 s of it, on the shared steps, which lack any traps or routes that this cycle's add. That deposit may then still be changing, by tenfold or more. What one reactant deposits otherwise is named at about that share, and etching is a net loss of the metal. Such rates assume an endless supply of gas. Self-limited growth needn't be saturated, since the cycle may clear the residues that stop a reactant by itself. A window is where growth is self-limited, the metal's share of the deposit is within 9 at.% of the film's, the precursor doesn't go on depositing with its residues, and no foreign solid is named. One is named only if it's favoured at the end of every dose (in unlimited growth, of the precursor's), among the elements and the incomplete set of compounds, nearly all binary, that were calculated. The face also has to hold over one atom a nm² of each of its foreign elements, even if only in whole ligands, so a solid may be favoured within a window too. Of several, the one that gains most for each of its atoms is named, though another may be more stable. All four functionals put every checked deposition from a halide, a carbonyl or RuO4 too far uphill, by about half of its enthalpy's mean size, so a lack of growth, or etching, may be false even where they agree.", "doubt": "As the precursor lands, a ligand already lets go of much of its hold on the metal, so its binding includes that, and its first barriers aren't those of the whole molecule. Whether a search finds such a form is partly chance, and can make similar precursors' binding differ by over 2 eV. The precursor's carbon has no sink in the model's main runs, so any that stays shuts the face, and limits the growth by assumption. A lack of deposition by the precursor alone, or a window's upper end, is therefore no sign that it's stable. In the other limit, if its carbon can also become graphite with no barrier, which may be too easy, the precursor alone first goes on depositing at 450 °C in rev-vdW-DF2. Only bare C atoms and chains become graphite, so any other fragments can jam the face, and delay that by over 100 K. PtO2 leaves as fast as its vapour pressure in the model allows at 450 to 500 °C in optB88-vdW. That rate is an upper bound, and the pressure can be several powers of ten off, so any etching, onset or end of growth there is unsure. Up to 400 °C the film is etched as PtO2 in only some functionals (300 to 400 °C in RPBE), so that may be their error. At 300 °C that gas's vapour pressure is about 1e-11 Pa in rev-vdW-DF2, 1e-18 Pa in r²SCAN+rVV10, 1e-12 Pa in optB88-vdW and 1e2 Pa in RPBE. Whether rev-vdW-DF2 has a window rests on which adsorbates are assumed to crowd each other.", "rev-vdW-DF2": {"outcomes": {"50 to 150 °C": "no growth of Pt, with solid C favoured", "175 to 225 °C": "self-limited growth, with solid C favoured", "250 to 625 °C": "self-limited growth", "650 °C": "etching"}, "°C": [100, 150, 200, 250, 300, 350, 400], "Pt in a cycle": [0, 0.052, 1.0, 2.1, 2.4, 2.4, 2.4], "Pt from the precursor alone, with no sink for its carbon": [0, 0.011, 0, 0, 0, 0, 0.013], "Pt from the precursor alone, if its residues can form solids, and its carbon graphite, with no barrier": [0, 0.011, 0.0078, 0, 0, 0, 0], "C left in broken ligands by its first dose": [9.6, 16, 18, 21, 23, 23, 23], "at_150_°C_where_the_cycles_give_no_growth": {"left_on_each_nm2": {"O*": 6.0, "Pt(cyclo[CH2CH2CHCHCH2CHCHCH])*": 2.2, "CCHCHC*": 0.41, "C*": 0.068}, "most_limiting_step": "Pt(cyclo[CH2CH2CHCHCH2CHCHCH])* → Pt* + cyclo[CH2CH2CHCHCH2CHCHCH]*, in the dose and purge of O2. Its barrier on the bare face is 1.34 eV. Made ten times faster both ways, it raises the growth a few cycles later from 0.052 to 0.22, the most of 45 tried that pile up no residue. Over the last 20 of 200 more cycles the mean growth is 0.15 with that haste, and 0.052 without. It makes a bare adatom, which real growth may not need."}}, "r²SCAN+rVV10": {"outcomes": {"50 to 225 °C": "no growth of Pt, with solid C favoured", "250 to 325 °C": "self-limited growth, with solid C favoured", "350 to 650 °C": "self-limited growth"}, "°C": [100, 150, 200, 250, 300, 350, 400], "Pt in a cycle": [0, 0, 0.016, 0.24, 1.0, 2.7, 2.6], "Pt from the precursor alone, with no sink for its carbon": [0, 0.02, 0, 0, 0, 0, 0.0074], "Pt from the precursor alone, if its residues can form solids, and its carbon graphite, with no barrier": [0, 0.027, 0, 0, 0, 0, 0], "earlier_cycles_that_did_grow_where_the_last_doesn't,_if_ten_or_more": {"150 °C": 10}, "C left in broken ligands by its first dose": [12, 17, 18, 20, 22, 22, 22], "at_225_°C_where_the_cycles_give_no_growth": {"left_on_each_nm2": {"O*": 6.8, "CCHCHC*": 4.3}, "most_limiting_step": "CCHCHC* + O* → CCHCHCO*, in the dose and purge of O2. Its barrier on the bare face is 2.03 eV. Made ten times faster both ways, it raises the growth a few cycles later from 0.072 to 0.25, the most of 41 tried that pile up no residue. Over the last 20 of 200 more cycles the mean growth is 0.25 with that haste, and 0.072 without."}}, "optB88-vdW": {"outcomes": {"50 to 150 °C": "no growth of Pt, with solid C favoured", "175 to 225 °C": "self-limited growth, with solid C favoured", "250 to 550 °C": "self-limited growth", "575 to 650 °C": "etching"}, "°C": [100, 150, 200, 250, 300, 350, 400], "Pt in a cycle": [0, 0.045, 1.1, 2.9, 2.8, 2.7, 2.7], "Pt from the precursor alone, with no sink for its carbon": [0, 0.007, 0.013, 0, 0, 0, 0], "Pt from the precursor alone, if its residues can form solids, and its carbon graphite, with no barrier": [0, 0.007, 0.022, 0, 0, 0.021, 3.4], "still_changing_in_the_last_cycle": "125 °C", "C left in broken ligands by its first dose": [5.8, 14, 17, 21, 24, 24, 24], "at_150_°C_where_the_cycles_give_no_growth": {"left_on_each_nm2": {"O*": 5.7, "Pt(cyclo[CH2CH2CHCHCH2CHCHCH])*": 2.4, "PtO2*": 0.19}, "most_limiting_step": "Pt(cyclo[CH2CH2CHCHCH2CHCHCH])* → Pt* + cyclo[CH2CH2CHCHCH2CHCHCH]*, in the dose and purge of O2. Its barrier on the bare face is 1.37 eV. Made ten times faster both ways, it raises the growth a few cycles later from 0.045 to 0.32, the most of 49 tried that pile up no residue. Over the last 20 of 200 more cycles the mean growth is 0.31 with that haste, and 0.045 without. It makes a bare adatom, which real growth may not need."}}, "RPBE": {"outcomes": {"50 to 275 °C": "no growth of Pt", "300 to 650 °C": "etching"}, "°C": [100, 150, 200, 250, 300, 350, 400], "Pt in a cycle": [0, 0, 0, -0.034, -0.22, -1.0, -3.1], "Pt from the precursor alone, with no sink for its carbon": [0, 0, 0, 0, 0, 0, 0], "Pt from the precursor alone, if its residues can form solids, and its carbon graphite, with no barrier": [0, 0, 0, 0, 0, 0, 0], "C left in broken ligands by its first dose": [0, 0, 0, 0, 0, 0, 0], "at_275_°C_where_the_cycles_give_no_growth": {"left_on_each_nm2": {"O*": 2.4}}}, "rev-vdW-DF2, if every adsorbate crowds every other": {"50 to 650 °C": "no growth of Pt, with solid C favoured"}}, "one_simulated_cycle": {"about": "Cycle 3 of rev-vdW-DF2's simulation at 325 °C, on each nm². Only the largest amounts are given.", "doses": [{"dose": "Pt(CH3)2(cod)", "gases_given_off_less_taken_up": {"H2(g)": 12, "H2O(g)": 3.2, "Pt(CH3)2(cod)(g)": -2.4, "CO(g)": 0.55, "CO2(g)": 0.39, "C2H2(g)": 0.33, "CH4(g)": 0.1}, "left_after_its_purge": {"CCHCHCCCHCHC*": 1.9, "CCHCHC*": 1.6}}, {"dose": "O2", "gases_given_off_less_taken_up": {"O2(g)": -24, "CO2(g)": 17, "H2O(g)": 5.3, "CO(g)": 4.4, "CH2CO(g)": 0.066, "H2(g)": 0.022, "C2H2(g)": 0.013}, "left_after_its_purge": {"O*": 4.5}}]}, "simulated_window_up_to_400_°C": {"rev-vdW-DF2": "250 to 400 °C", "r²SCAN+rVV10": "350 to 400 °C", "optB88-vdW": "250 to 400 °C", "RPBE": "none", "agreement": "The functionals disagree on whether there is one.", "rev-vdW-DF2, if every adsorbate crowds every other": "none", "rev-vdW-DF2, if the steps whose tops weren't found have no barrier": "250 to 400 °C", "what the precursor's own deposition leaves of each window if its carbon can also become graphite with no barrier": {"rev-vdW-DF2": "250 to 400 °C", "r²SCAN+rVV10": "350 to 400 °C", "optB88-vdW": "250 to 375 °C"}, "caveat": "Within rev-vdW-DF2's window, a long dose of the precursor by itself favours solid C. It might go on decomposing on that solid, which the model can't show, so a real window may end far lower.", "solids_within_a_cycle": "At 325 °C rev-vdW-DF2 favours solid C after Pt(CH3)2(cod), by 1.04 eV an atom; and Pt3O4 after O2, by 0.10 eV an atom. The model keeps such atoms on top, for another dose to remove, so a real film may be less pure, or that solid.", "self-limited growth, without the window's other conditions": {"rev-vdW-DF2": "175 to 400 °C", "r²SCAN+rVV10": "250 to 400 °C", "optB88-vdW": "175 to 400 °C", "RPBE": "none"}}}